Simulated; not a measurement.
{"formula": "Al2P2Se6", "space_group": "R3", "property": "electric field gradients and quadrupole couplings", "method": {"name": "r²SCAN+rVV10", "program": "dft", "known_error": "In our tests on 74 crystals, 83 quadrupole couplings of various elements lay typically 10% from the measured ones, and within 25% four times in five, though small ones can be far off."}, "notes": ["The gradients are for atoms at rest. Vzz is the tensor's principal value of largest size. A coupling is the size of eQVzz/h, for the isotope's tabulated quadrupole moment Q (Stone, IAEA, INDC(NDS)-0833, 2021). A site's number counts its element's sites in the structure's order."], "caution": "The crystal's structure or ground state is in some doubt; see the notes after the results.", "structure": {"cell": {"a": 6.424, "c": 19.122}, "sites": [["Al", "3a", 0, 0, 0], ["Al", "3a", 0, 0, 0.3334], ["P", "3a", 0, 0, 0.5826], ["P", "3a", 0, 0, 0.7029], ["Se", "9b", -0.0021, 0.6747, 0.7488], ["Se", "9b", 0.0492, 0.3335, 0.9237]], "relaxed_in": "r²SCAN+rVV10", "starting_structure": "a calculated one from the Open Quantum Materials Database"}, "values": {"sites": {"Al1": {"Vzz_1e21_V_per_m2": 0.43, "asymmetry": 0.0, "Vzz_axis": "along c", "isotope": "27Al", "quadrupole_coupling_size_MHz": 1.51, "highest_NQR_line_MHz": 0.452}, "Al2": {"Vzz_1e21_V_per_m2": 0.36, "asymmetry": 0.0, "Vzz_axis": "along c", "isotope": "27Al", "quadrupole_coupling_size_MHz": 1.26, "highest_NQR_line_MHz": 0.379}, "P1": {"Vzz_1e21_V_per_m2": -4.29, "asymmetry": 0.0}, "P2": {"Vzz_1e21_V_per_m2": -2.7, "asymmetry": 0.0}, "Se1": {"Vzz_1e21_V_per_m2": 42.2, "asymmetry": 0.28}, "Se2": {"Vzz_1e21_V_per_m2": 20.3, "asymmetry": 0.52}}}, "ground_state": {"method": "r²SCAN+rVV10", "program": "dft", "energy_above_hull_meV_per_atom": 86, "magnetic_order": "none"}, "notes_on_the_results": {"notes": ["By Löwdin's projections, Al1's p orbital along the axis of Vzz holds 0.59 electrons, and the two across it 0.60 each on average; Al2's p orbital along the axis of Vzz holds 0.59 electrons, and the two across it 0.60 each on average. These counts move charge from anions to cations, so they compare only between sites with like neighbours, and to about 0.03 electron. In our tests an imbalance of under 0.2 electron followed the gradient poorly.", "The remaining notes are on the crystal's structure and ground state.", "At its size, the gap in r²SCAN+rVV10 is typically 20 to 40% too narrow, by our tests, and can be under half the real one."]}, "run_times": {"this_property": ["r²SCAN+rVV10 single point with electric field gradients (10 atoms, 196 k-points): 25 s on 4 vCPUs (AMD EPYC).", "r²SCAN+rVV10 single point (10 atoms, 196 k-points): 34 s on 4 vCPUs (AMD EPYC).", "Together these used 3.9 vCPU-minutes."]}}